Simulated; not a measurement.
{"formula": "Pd3Si", "space_group": "Pnma", "property": "relaxed structure and ground state", "method": {"name": "LDA", "program": "dft", "in_general": "The crystal is relaxed with density functional theory in a plane-wave PAW code, using LDA, the local density approximation, with spin. DFT starts from a learned potential's guess (PET-MAD or PET-OMat) where that lies near the starting structure, and from the starting structure too where the guess goes far. A few collinear magnetic orders are tried wherever a moment survives, and the relaxation keeps the starting symmetry unless such an order lowers it. All this is at 0 K, for perfectly ordered crystals, without zero-point energy, spin–orbit coupling, a Hubbard U or long-range dispersion forces.", "caveats": ["Its PAW files were made for PBE, and in tests two programs' LDA formation energies typically differed by 0.01 eV per atom, and by 0.02 in oxides."]}, "structure": {"cell": {"a": 5.636, "b": 7.483, "c": 5.247}, "sites": [["Pd", "4c", 0.0032, 0.25, 0.0901], ["Pd", "8d", 0.1829, 0.0482, 0.6824], ["Si", "4c", 0.4024, 0.25, 0.9743]], "relaxed_in": "LDA", "starting_structure": "a calculated one from the Materials Project", "before_relaxation": {"space_group": "Pnma", "cell": {"a": 5.823, "b": 7.556, "c": 5.292}, "sites": [["Pd", "4c", 0.0054, 0.25, 0.0965], ["Pd", "8d", 0.1783, 0.0521, 0.6769], ["Si", "4c", 0.394, 0.25, 0.9701]]}}, "values": {"volume_Å3_per_atom": 13.83, "density_g_per_cm3": 10.42, "formation_energy_eV_per_atom": -0.654, "band_gap_eV": 0.0, "magnetic_order": "none"}, "notes_on_the_results": {"notes": ["Relaxed Pd₃Si: space group Pnma, 16 atoms in the primitive cell, 13.83 Å³ per atom, 10.42 g/cm³", "Neighbours: Pd1 has 2 Si at 2.33 and 2.36 Å (119° apart) and 8 Pd at 2.74 to 2.89 Å. Pd2 has 3 Si (1 at 2.34, 1 at 2.48 and 1 at 2.53 Å) and 10 Pd at 2.74 to 3.02 Å. Si has 8 Pd at 2.33 to 2.53 Å. The shortest Si–Si distance is 3.67 Å.", "DFT ends in this structure both from the starting structure and from a learned potential's guess.", "Formation energy: −0.654 eV per atom, from fcc Pd (space group Fm-3m) and Si (space group Fd-3m).", "Magnetism: no moments. No lower state came from starting with parallel spins.", "Band gap (LDA): none, as the valence and conduction bands overlap, by at least 0.66 eV. The density of states at the Fermi level, averaged over about 0.1 eV, is 0.19 per eV per atom."]}, "run_times": {"this_calculation": ["LDA single point, 6 runs (16 atoms): from 11 s (150 k-points, light settings) to 28 s (54 k-points, spin-polarised) on 4 vCPUs (AMD EPYC), summing to 1.9 min.", "LDA relaxation, 2 runs (16 atoms, 180 k-points): 9 s (2 steps) and 21 s (7 steps) on 16 vCPUs.", "LDA relaxation (16 atoms, 72 k-points, 8 steps): 20 s on 4 vCPUs (AMD EPYC).", "LDA single point with band energies, 2 runs (16 atoms, 200 k-points): 21 s (bands at 205 k-points) and 63 s (bands at 572 k-points) on 16 vCPUs (Intel Xeon).", "LDA single point with band energies, 2 runs (16 atoms, 200 k-points): 12 s (bands at 15 k-points) and 14 s (bands at 22 k-points) on 4 vCPUs (AMD EPYC).", "Together these used 41 vCPU-minutes."]}}